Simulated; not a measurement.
{"material": "amorphous Si₄₉N₃₆C₁₅ at 2.207 g/cm³", "family": "covalent amorphous films", "design": {"base": "Si", "second": "C", "second_percent": 15, "third": "N", "third_percent": 36, "fourth": null, "fourth_percent": 0, "packing": 78}, "method": "VASP, version 6.6.1. Learned potentials (NEP89, and with Si also a NEP fitted to PBEsol) cool six melts of 100 to 155 atoms at the design's density, with springs that keep H₂, N₂ and O₂ from forming, and with Si also keep O from bonding to C or H. Each melt is cooled at four rates, and PET-MAD anneals the lowest in energy of those with no crystallites or stacked layers, so a design can end amorphous only because it was cooled faster. r²SCAN+rVV10 (PAW, one k-point) relaxes each glass's atoms at 0 K, and gives its stresses under strains of 1.5%, in which the potential proposes how the ions follow. Directions in which it slides are pinned, which can raise a modulus and lower κ, and a cell over 1.6 times as stiff as the median is left out. On four cells, r²SCAN gives the spectrum of independent electrons, whose empty bands are raised by HSE06's shift, and a finite field gives ε∞ and the Born charges, for κ. Where those miss their sum rule by over 0.015 e an atom the field is run again, and one that stays over 0.1 is left out. The index is from that ε∞, with the spectrum's dispersion. A cell has no ε∞ where its r²SCAN gap at the field's one k-point is under 0.25 eV, or where ε∞ differs by over 1.4 times between axes, is over 20, or lies far above its own spectrum's sum. Each cell's numbers of atoms are rounded so that it has an even number of electrons. The random starts are fixed, so a design always gives the same cells, and designs a point or two apart often share some.", "check_against_measurements": {"summary": "Against measurements on deposited films, at their measured densities, this method's mean error, and its root-mean-square error in a change, were: Young's modulus 15% high and 31% (9 cases, and 4 with no value); index 31% high and 76% (10 cases, and 7 with no value); dielectric constant κ 4% low and 23% (13 cases, and 1 with no value). Over amorphous materials of all sorts, they were 1% high and 2% for 50 bond lengths, and 1% high and 13% for 53 coordination numbers. The index did no better than predicting no change. No formation energy or thermal conductivity was compared.", "properties": {"Young's modulus": {"bar": "missed, with an error in a change of 31%, against a bar of 22% and 143% for predicting no change", "least_change_taken_as_resolved": "37%"}, "dielectric constant κ": {"bar": "missed, with an error in a change of 23%, against a bar of 15% and 40% for predicting no change", "least_change_taken_as_resolved": "27%"}, "mean bond length": {"bar": "missed, with an error in a change of 2.7% among films, against a bar of 2% and 22% for predicting no change", "least_change_taken_as_resolved": "4%"}, "mean coordination number": {"bar": "missed, with an error in a change of 13% (15% among films), against a bar of 10% and 69% for predicting no change", "least_change_taken_as_resolved": "17%"}}, "failed": {"refractive index": "an error in a change of 76%, against a bar of 3.5% and 18% for predicting no change"}}, "no_result": "Too few cells gave a relaxed glass. At this density 6 of the 6 melts ended with a large hole, or with no network that runs through the cell in all three directions, and are left out.", "run_times": ["melt and quenches on learned NEPs in LAMMPS, and an anneal on PET-MAD-S 1.6, 6 runs (100 atoms): 3,605 to 3,838 s each on 4 vCPUs (AMD EPYC, Intel Xeon)."]}